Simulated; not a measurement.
{"material": "amorphous SiO₂/largely crystalline HfO₂ with an oxide layer of 75% Po and 25% Ga", "family": "dipole layers between amorphous silica and largely crystalline hafnia", "design": {"dopant": "Po", "codopant": "Ga", "share": 25}, "added_cations_1e14_per_cm2": {"Ga": 1.81, "Po": 5.44}, "method": "Learned potentials made this structure. NEP89 quenched the two films, and PET-MAD relaxed them, and then, with every mass set to 25 u, melted the middle of the stack at 5000 K, held it at 3200 K for 4.5 ps, cooled it to 1400 K in 9 ps and then to 100 K, and relaxed it. r²SCAN at 500 eV (PAW, Γ point, dipole correction) then relaxed it for up to 12 steps, towards 0.12 eV/Å. Atoms tagged 0 stayed where the potentials put them, and those tagged 2 moved as one body. The undoped stacks' and crystalline oxides' values were calculated beforehand in the DFT code, with the same PAW files. A threshold shift is the vacuum step of a blank, which is the same stack with a layer of HfO₂, less this stack's.", "check_against_measurements": "This method missed its check: for six elements, differences between mean shifts were 0.32 V off, where 0.25 was allowed and predicting no change gives 0.44. That supports a large change's direction, and not its size. The other quantities are unchecked. No measured shift was compared for Ga. No measured shift was compared for Po.", "limits": "There is no silicon channel, gate metal or fixed charge, and the layer was put at the interface by hand. The potentials have no explicit long-range electrostatics. PET-MAD's energies favour large dipoles more than r²SCAN's do, so it probably exaggerates differences between layers. The slab's free faces can set its gap. The melt's height is fixed by an assumed volume for each oxide, which the added thickness mostly repeats.", "note": "This is one small glass. Its step scatters from glass to glass by 0.6 to 1.2 V, depending on the layer, so only the mean of many is a prediction. A state's shares are as the DFT code divides it among the atoms, and another division would give other shares.", "zero_of_the_shifts": "The blank only adds HfO₂ to HfO₂, which should shift nothing, yet its vacuum step lies 0.26 ± 0.05 V from that of the stack with no layer, for an unknown cause. So the zero of these shifts is unsure by about that much, and those from the blank were mostly more negative than the measured ones.", "threshold_shift_of_all_cells_V": {"mean": -0.705, "standard_error": 0.066, "cells": 123, "mean_from_the_stack_with_no_layer": -0.446}, "r2SCAN": {"vacuum_step_hafnia_less_silica_eV": -0.422, "slab_gap_eV": 2.812, "highest_filled_state_shares": {"O": 0.82, "Si": 0.0, "Hf": 0.05, "Po": 0.13, "Ga": 0.0}, "lowest_empty_state_shares": {"O": 0.49, "Si": 0.03, "Hf": 0.02, "Po": 0.45, "Ga": 0.0}, "threshold_shift_V": -1.138, "largest_force_left_eV_per_angstrom": 0.049, "dopants": {"Ga": {"effective_coordination_number": 3.98, "oxygen_bond_angstrom": 1.833, "share_of_its_oxygens_on_Si": 0.29, "share_of_its_oxygens_on_Hf": 0.71}, "Po": {"effective_coordination_number": 3.98, "oxygen_bond_angstrom": 2.106, "share_of_its_oxygens_on_Si": 0.28, "share_of_its_oxygens_on_Hf": 0.72}}, "Si_O_Si_bridges": 42, "oxygens_on_one_Si": 12, "O_O_bonds": 0}, "structure_from_the_learned_potentials": {"cell_angstrom": [10.5, 10.5, 29.0], "elements": "O O Si O O O O Si Si O O Si O O O Si O O Si Si Si O O Si O O O Si O O Si Si O O O O O Si Si O O O Si Si O O Si O O Si O O O O O O O O O Si O Si Si O O O O Si Si O O Si O Hf O Hf O Hf Hf O O Hf Hf O O O O Hf O O O O O O O Hf O Hf O Hf O Hf O O Hf O O Hf O O O Hf O Hf O O O O O Hf O O O Hf O O O O Hf Hf O Hf Hf Hf O O O Hf O O O O O Hf O Po O O O O O O O Ga O O O Po O O Ga O Po Po Po O Po", "tags": "01110100010100111001001000001100110001001010111011101010000110101111011111221112112122221122211211111212211122222222111112111212122112122221122211111111111111111111111", "positions_angstrom": [[2.293, 9.936, 6.981], [7.826, 0.221, 9.787], [6.009, 7.373, 11.599], [2.804, 5.718, 10.495], [10.026, 10.475, 7.186], [1.896, 8.078, 11.215], [7.614, 9.796, 5.877], [3.198, 8.731, 6.387], [0.568, 2.601, 8.454], [2.937, 10.491, 10.891], [9.346, 1.275, 5.089], [4.33, 0.248, 11.632], [1.461, 1.271, 8.462], [9.196, 4.045, 5.221], [4.57, 1.755, 12.19], [7.076, 5.787, 9.324], [6.902, 8.673, 11.266], [6.15, 9.936, 8.033], [1.002, 10.329, 7.88], [8.606, 3.428, 10.204], [3.392, 6.002, 7.263], [3.493, 7.612, 7.539], [9.362, 4.593, 11.011], [0.441, 7.893, 5.586], [5.853, 1.203, 6.071], [0.282, 7.858, 7.228], [1.754, 5.787, 7.329], [6.083, 5.442, 6.528], [8.305, 6.794, 9.584], [5.381, 0.19, 10.425], [0.398, 6.431, 8.038], [9.341, 2.633, 6.01], [7.574, 4.251, 9.234], [3.781, 3.324, 10.38], [2.081, 8.043, 5.314], [0.166, 2.857, 6.912], [4.703, 9.292, 5.905], [2.964, 4.402, 9.535], [6.062, 10.117, 6.416], [10.09, 9.16, 5.005], [5.01, 4.282, 12.599], [6.029, 2.026, 8.532], [1.716, 6.334, 14.435], [9.2, 10.286, 5.781], [1.017, 9.514, 9.293], [1.493, 3.788, 9.157], [1.584, 9.61, 10.812], [9.614, 5.577, 7.443], [8.468, 0.093, 12.379], [3.996, 3.232, 11.971], [9.697, 2.566, 9.345], [6.267, 6.156, 7.971], [6.13, 6.098, 10.593], [4.55, 5.86, 6.062], [2.592, 3.311, 12.77], [10.116, 6.56, 5.074], [7.469, 5.895, 5.755], [5.995, 3.833, 6.532], [8.076, 2.392, 6.99], [6.337, 0.54, 9.203], [4.593, 9.892, 12.981], [9.087, 5.544, 5.866], [8.138, 9.733, 11.033], [3.85, 4.76, 8.232], [0.672, 10.206, 11.988], [2.62, 6.379, 13.043], [4.417, 7.637, 11.536], [2.965, 6.955, 11.566], [6.465, 2.39, 7.014], [7.674, 2.569, 11.221], [0.321, 6.645, 9.623], [9.55, 7.17, 10.526], [2.305, 2.12, 16.918], [8.113, 5.517, 19.364], [4.556, 0.466, 21.985], [8.048, 1.728, 23.564], [4.063, 1.852, 19.47], [1.08, 0.026, 19.822], [4.395, 5.677, 19.628], [6.294, 2.879, 23.993], [4.797, 7.111, 18.183], [1.081, 0.449, 16.318], [9.794, 4.313, 22.462], [9.668, 4.374, 20.276], [4.555, 5.715, 21.98], [9.801, 0.437, 23.938], [1.044, 0.471, 21.981], [4.55, 6.975, 23.562], [2.82, 4.459, 20.349], [4.302, 1.675, 14.923], [9.803, 8.128, 23.991], [8.051, 8.444, 22.178], [4.553, 8.442, 22.173], [10.015, 10.291, 15.149], [9.819, 9.739, 20.306], [4.549, 1.728, 23.564], [0.836, 4.918, 14.228], [4.524, 0.034, 19.743], [9.4, 8.774, 10.68], [10.333, 0.843, 13.32], [7.364, 2.668, 16.374], [1.045, 1.728, 23.563], [7.229, 6.097, 17.503], [1.045, 3.195, 22.172], [1.047, 6.978, 23.558], [4.307, 9.861, 17.916], [2.761, 9.851, 15.666], [7.726, 4.586, 16.094], [6.304, 0.437, 23.936], [4.548, 3.189, 22.17], [2.797, 5.686, 23.924], [9.801, 9.565, 22.465], [8.044, 5.721, 21.981], [2.796, 4.308, 22.459], [8.045, 3.194, 22.174], [1.039, 5.719, 21.978], [7.88, 10.306, 17.776], [2.68, 7.003, 19.392], [1.402, 1.577, 14.533], [8.215, 0.899, 16.16], [2.808, 9.712, 20.366], [2.798, 8.126, 23.99], [1.14, 1.938, 19.444], [4.741, 10.18, 14.924], [9.45, 6.963, 19.346], [6.298, 5.686, 23.937], [8.732, 6.103, 15.033], [6.298, 8.127, 23.995], [2.816, 3.152, 18.686], [6.304, 9.561, 22.467], [8.056, 0.47, 21.983], [9.997, 2.945, 18.65], [8.107, 0.079, 19.688], [6.296, 4.312, 22.464], [1.079, 4.372, 18.303], [9.796, 2.879, 23.991], [2.798, 0.436, 23.932], [8.05, 6.975, 23.566], [2.797, 2.877, 23.989], [5.829, 5.344, 15.497], [10.032, 1.651, 17.069], [1.05, 8.445, 22.168], [9.794, 5.687, 23.934], [2.801, 9.561, 22.464], [6.33, 9.864, 20.316], [9.191, 7.65, 13.915], [8.581, 1.931, 19.567], [2.604, 6.375, 15.738], [0.654, 7.599, 14.407], [0.02, 2.547, 12.297], [8.844, 4.362, 17.802], [4.18, 4.43, 18.129], [7.456, 4.064, 13.891], [6.057, 5.266, 13.668], [4.893, 8.232, 15.815], [1.219, 9.832, 17.973], [6.518, 6.913, 13.074], [7.147, 2.123, 13.159], [6.678, 0.13, 15.058], [9.749, 6.7, 12.111], [5.754, 6.794, 16.658], [6.284, 5.054, 20.143], [0.878, 5.99, 19.692], [3.179, 8.267, 17.2], [2.812, 2.997, 15.042], [8.814, 1.882, 14.266], [0.645, 4.402, 12.138]]}, "structure_after_r2SCAN": {"cell_angstrom": [10.5, 10.5, 29.0], "elements": "O O Si O O O O Si Si O O Si O O O Si O O Si Si Si O O Si O O O Si O O Si Si O O O O O Si Si O O O Si Si O O Si O O Si O O O O O O O O O Si O Si Si O O O O Si Si O O Si O Hf O Hf O Hf Hf O O Hf Hf O O O O Hf O O O O O O O Hf O Hf O Hf O Hf O O Hf O O Hf O O O Hf O Hf O O O O O Hf O O O Hf O O O O Hf Hf O Hf Hf Hf O O O Hf O O O O O Hf O Po O O O O O O O Ga O O O Po O O Ga O Po Po Po O Po", "tags": "01110100010100111001001000001100110001001010111011101010000110101111011111221112112122221122211211111212211122222222111112111212122112122221122211111111111111111111111", "positions_angstrom": [[2.293, 9.936, 6.981], [7.775, 0.227, 9.807], [6.021, 7.292, 11.601], [2.799, 5.67, 10.496], [10.026, 10.475, 7.186], [1.976, 8.054, 11.143], [7.614, 9.796, 5.877], [3.198, 8.731, 6.387], [0.568, 2.601, 8.454], [2.858, 10.562, 10.934], [9.346, 1.275, 5.089], [4.295, 0.223, 11.619], [1.461, 1.271, 8.462], [9.196, 4.045, 5.221], [4.629, 1.72, 12.171], [7.065, 5.732, 9.322], [6.858, 8.609, 11.208], [6.15, 9.936, 8.033], [1.002, 10.329, 7.88], [8.588, 3.383, 10.249], [3.392, 6.002, 7.263], [3.493, 7.612, 7.539], [9.333, 4.538, 11.091], [0.441, 7.893, 5.586], [5.853, 1.203, 6.071], [0.282, 7.858, 7.228], [1.754, 5.787, 7.329], [6.083, 5.442, 6.528], [8.298, 6.714, 9.596], [5.298, 0.125, 10.373], [0.398, 6.431, 8.038], [9.341, 2.633, 6.01], [7.562, 4.197, 9.255], [3.773, 3.283, 10.379], [2.081, 8.043, 5.314], [0.166, 2.857, 6.912], [4.703, 9.292, 5.905], [2.974, 4.372, 9.532], [6.062, 10.117, 6.416], [10.09, 9.16, 5.005], [4.982, 4.25, 12.602], [6.029, 2.026, 8.532], [1.614, 6.169, 14.415], [9.2, 10.286, 5.781], [1.031, 9.501, 9.277], [1.497, 3.778, 9.155], [1.582, 9.575, 10.799], [9.614, 5.577, 7.443], [8.42, -0.039, 12.366], [3.993, 3.182, 11.975], [9.705, 2.568, 9.362], [6.267, 6.156, 7.971], [6.1, 6.031, 10.576], [4.55, 5.86, 6.062], [2.589, 3.208, 12.772], [10.116, 6.56, 5.074], [7.469, 5.895, 5.755], [5.995, 3.833, 6.532], [8.076, 2.392, 6.99], [6.3, 0.537, 9.205], [4.531, 9.821, 12.933], [9.087, 5.544, 5.866], [8.099, 9.667, 10.99], [3.85, 4.76, 8.232], [0.611, 10.044, 11.975], [2.477, 6.285, 13.003], [4.426, 7.506, 11.658], [2.952, 6.887, 11.582], [6.465, 2.39, 7.014], [7.652, 2.511, 11.258], [0.312, 6.612, 9.626], [9.533, 7.146, 10.522], [2.238, 1.82, 16.866], [7.955, 5.229, 19.376], [4.336, 0.138, 21.887], [7.828, 1.399, 23.466], [4.068, 1.635, 19.352], [0.864, -0.292, 19.731], [4.21, 5.416, 19.532], [6.074, 2.55, 23.895], [4.677, 6.894, 18.143], [0.992, 0.162, 16.236], [9.574, 3.985, 22.364], [9.506, 4.055, 20.206], [4.336, 5.387, 21.882], [9.581, 0.109, 23.84], [0.825, 0.143, 21.883], [4.33, 6.647, 23.464], [2.646, 4.174, 20.258], [4.262, 1.503, 14.898], [9.584, 7.8, 23.893], [7.832, 8.115, 22.08], [4.333, 8.114, 22.075], [9.918, 10.046, 15.034], [9.608, 9.399, 20.197], [4.329, 1.4, 23.466], [0.707, 4.786, 14.127], [4.337, -0.206, 19.701], [9.354, 8.752, 10.542], [10.251, 0.711, 13.265], [7.213, 2.487, 16.226], [0.826, 1.4, 23.465], [7.119, 5.879, 17.512], [0.825, 2.867, 22.074], [0.827, 6.65, 23.46], [4.107, 9.622, 17.872], [2.663, 9.635, 15.577], [7.657, 4.433, 16.074], [6.085, 0.109, 23.838], [4.328, 2.861, 22.072], [2.578, 5.358, 23.826], [9.581, 9.237, 22.367], [7.824, 5.393, 21.883], [2.577, 3.98, 22.361], [7.826, 2.866, 22.076], [0.82, 5.39, 21.88], [7.764, 10.049, 17.664], [2.467, 6.74, 19.205], [1.317, 1.406, 14.485], [8.1, 0.72, 16.102], [2.601, 9.442, 20.262], [2.578, 7.797, 23.892], [1.024, 1.61, 19.35], [4.653, 9.969, 14.9], [9.31, 6.65, 19.336], [6.079, 5.358, 23.839], [8.664, 6.019, 15.076], [6.078, 7.799, 23.897], [2.693, 2.855, 18.646], [6.084, 9.233, 22.369], [7.836, 0.142, 21.885], [9.867, 2.656, 18.587], [7.914, -0.239, 19.603], [6.077, 3.984, 22.366], [0.93, 4.045, 18.204], [9.576, 2.551, 23.893], [2.578, 0.108, 23.834], [7.83, 6.647, 23.468], [2.577, 2.549, 23.891], [5.776, 5.217, 15.455], [9.936, 1.415, 16.962], [0.83, 8.117, 22.07], [9.575, 5.359, 23.836], [2.581, 9.233, 22.366], [6.121, 9.538, 20.201], [9.148, 7.561, 13.97], [8.469, 1.586, 19.475], [2.526, 6.108, 15.696], [0.576, 7.446, 14.492], [-0.002, 2.414, 12.239], [8.689, 4.084, 17.78], [3.966, 4.199, 18.013], [7.459, 3.984, 13.851], [6.072, 5.21, 13.651], [4.852, 8.049, 15.765], [1.054, 9.509, 17.866], [6.616, 6.83, 13.042], [7.108, 2.071, 13.193], [6.594, -0.063, 14.979], [9.731, 6.745, 12.11], [5.697, 6.647, 16.648], [6.07, 4.758, 20.052], [0.704, 5.664, 19.613], [3.056, 8.002, 17.176], [2.744, 2.746, 15.073], [8.778, 1.77, 14.242], [0.649, 4.247, 12.099]]}, "run_times": ["melt and quench of 2 cells with the learned potential PET-MAD, 64 runs (167 atoms): 2,151 to 11,276 s each on 4 vCPUs (AMD EPYC, Intel Xeon).", "r²SCAN relaxation, 127 runs (167 atoms): 520 to 3,984 s each on 16 vCPUs (AMD EPYC, Intel Xeon).", "HSE06 single point, 4 runs (167 atoms): 663 to 1,108 s each on 16 vCPUs (AMD EPYC, Intel Xeon)."]}